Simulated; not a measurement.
{"formula": "Cs4Ca3PuCl12", "space_group": "Im-3m", "property": "relaxed structure and formation energy", "method": {"name": "r²SCAN+U (U = 1 eV on Pu)", "program": "dft", "known_error": "On 18 oxides and halides of Np and Pu in our tests, each left out of the fit of its elements' energies, it missed measured formation enthalpies by 0.04 eV per atom on average, but, partly against estimated enthalpies, it put some halides 0.05 to 0.27 too low."}, "notes": ["A learned potential took the relaxation's first steps, and DFT finished it. No distortion of lower symmetry was looked for, except any that an order of spins or orbitals brings, so the crystal may be unstable against one.", "The values with spin–orbit coupling rest on a further run, with no atom moved and the spins started along c. All the others leave it out.", "The hull is built from a list of measured and predicted phases of these elements, in the same method. Most of those were relaxed by a learned potential and then loosely by DFT, which in a few left the potential's cell as it was.", "The energies of the metals with a U, and of O₂, F₂ and Cl₂, each have a shift that is fitted to measured formation enthalpies.", "The density takes Pu's mass number as 244.", "A label such as Cl1 counts that element's sites, in the structure's order.", "The formation energy is relative to bcc Cs, fcc Ca, Pu's fitted energy and Cl₂'s fitted energy.", "Our list of phases has no other structure of this formula, so none was compared.", "In our tests, r²SCAN+U put plutonium's dihalides, Pu₂Cl₅ and Pu₂Br₅ 40 to 110 meV per atom below mixtures of the metal and the trihalide. That is doubtful, since a study of the phase diagram of Pu and PuCl₃ found no lower chloride (Los Alamos report LADC-5728).", "The moments on plutonium are the spins alone, without the orbital moment, which opposes the spin and is usually as large or larger. The real moments on plutonium, and their order, may be quite different, or they may vanish. With five 5f electrons plutonium's real moment is about 1 μB at most, and with six it is zero, so a larger spin here doesn't mean a larger real moment.", "Plutonium has no stable isotope, so this crystal is radioactive.", "The formation energy isn't corrected for spin–orbit coupling.", "In our tests on NpO₂ and PuO₂, the gap in r²SCAN+U was 0.9 to 1.4 eV too narrow (against the measured gaps in McCleskey et al., J. Appl. Phys. 113, 013515, 2013).", "With spin–orbit coupling a gap in r²SCAN+U is usually too narrow, so it needn't be nearer the real one than the gap without.", "r²SCAN+U can choose the wrong magnetic order, or give one to a crystal that really has none."], "caution": "Some of these results are doubtful; see the notes after them.", "structure": {"cell": {"a": 10.948}, "sites": [["Cs", "8c", 0.25, 0.25, 0.25], ["Ca", "6b", 0, 0.5, 0.5], ["Pu", "2a", 0, 0, 0], ["Cl", "12d", 0.25, 0, 0.5], ["Cl", "12e", 0.2565, 0, 0]], "relaxed_in": "r²SCAN+U (U = 1 eV on Pu)", "before_relaxation": {"source": "a calculated one from the Alexandria database", "space_group": "Im-3m", "cell": {"a": 11.03}, "sites": [["Cs", "8c", 0.25, 0.25, 0.25], ["Ca", "6b", 0, 0.5, 0.5], ["Pu", "2a", 0, 0, 0], ["Cl", "12d", 0.25, 0, 0.5], ["Cl", "12e", 0.2548, 0, 0]]}}, "values": {"formation_energy_eV_per_atom": -2.523, "energy_above_hull_meV_per_atom": 5, "band_gap_eV": 1.07, "density_g_per_cm3": 3.34, "volume_Å3_per_atom": 32.8, "magnetic_order": "ferromagnetic", "kind_of_order_is_decided_in_this_method": false, "net_moment_μB_per_formula_unit": 6.0, "band_gap_with_spin_orbit_eV": 0.68, "dimensions_of_bonding": 3, "is_polar": false, "nearest_neighbours_Å": {"Ca–Cl": 2.67, "Pu–Cl": 2.81, "Cs–Cl": 3.87}, "neighbours": {"Cs": "12 Cl at 3.87 Å [CsCl₁₂ cuboctahedron]", "Ca": "6 Cl (2 at 2.67 and 4 at 2.74 Å) [CaCl₆ octahedron]", "Pu": "6 Cl at 2.81 Å [PuCl₆ octahedron]", "Cl1": "2 Ca at 2.74 Å (180° apart) and 4 Cs at 3.87 Å", "Cl2": "1 Ca at 2.67 Å, 1 Pu at 2.81 Å and 4 Cs at 3.87 Å"}, "lowest_mixture_of_other_formulas": [{"formula": "CsCaCl3", "space_group": "Pm-3m", "share_of_atoms": 0.75, "formation_energy_eV_per_atom": -2.609, "structure_is_from": "the Materials Project"}, {"formula": "Cs3Pu4Cl12", "space_group": "Im-3", "share_of_atoms": 0.158, "formation_energy_eV_per_atom": -2.348, "structure_is_from": "Alexandria"}, {"formula": "Cs3PuCl6", "space_group": "C2/c", "share_of_atoms": 0.083, "formation_energy_eV_per_atom": -2.399, "structure_is_by_analogy": true}, {"formula": "Pu", "share_of_atoms": 0.008}], "energy_above_that_mixture_meV_per_atom": 5}, "notes_on_the_results": {"notes": ["Through its 6 Cl, Ca shares corners with 4 Ca (Ca–Cl–Ca 180°) and 2 Pu. Through its 6 Cl, Pu shares corners with 6 Ca. That count leaves out Cs.", "The lowest calculated mixture of competing phases rests on the fitted energy of Pu, with which that metal's compounds can be off by 1 eV for each of its atoms. Alloys and other metal-rich compounds of Pu are left out in r²SCAN+U, and one of them might lower the mixture.", "The magnetic order is undecided, since the lowest states are too close to rank with confidence. The spins lie 9.5 Å or more apart and hardly couple, so they would be paramagnetic at all but the lowest temperatures.", "An order of the f orbitals shifts atoms by up to 0.02 Å, which is averaged out in the structure that is given.", "Occupations of the f shells' natural orbitals, out of 1 for each spin, with U = 1 eV on Pu: Pu, majority 0.99 × 4, 0.98 × 2, 0.03 and minority 0.02 × 3, 0.01 × 3, 0.00. These 5f orbitals are found without spin–orbit coupling, which would mix them, so the real states are combinations of them.", "The electrons with a U may settle in several states, and this is the lowest that a search found in this cell. The orbitals with a U have less symmetry than the starting structure, and the atoms were free to follow.", "Whether the band gap is direct is left open, since the calculated cell is nearly 4 copies of a smaller one, whose bands it folds together."]}, "run_times": {"relaxation_and_ground_state": ["The learned potential PET-OMat, first guess at the structure, which DFT may not use (20 atoms): 8 s on 4 vCPUs (Intel Xeon).", "r²SCAN+U single point, 12 runs (20 atoms, spin-polarised): from 33 s (2×2×2 k-mesh, light settings) to 3.6 min (3×3×3 k-mesh) on 4 vCPUs (Intel Xeon), summing to 20 min.", "r²SCAN+U single point, 3 runs (40 atoms, spin-polarised, light settings): from 28 s (8 k-points) to 60 s (2×2×2 k-mesh) on 16 vCPUs, summing to 2.1 min.", "r²SCAN+U search for the lowest filling of the orbitals, 3 runs (20 atoms, spin-polarised, light settings): from 33 s to 5.5 min (both of those: 4 k-points) on 4 vCPUs (Intel Xeon), summing to 12 min.", "r²SCAN+U relaxation, 5 runs (spin-polarised): from 85 s to 3.1 min (both of those: 20 atoms, 3×3×3 k-mesh, 5 steps) on 16 vCPUs (Intel Xeon), summing to 9.7 min.", "r²SCAN+U single point with band energies, 3 runs (20 atoms, spin-polarised): from 36 s (3×3×3 k-mesh, bands at 11 k-points) to 1.8 min (4×4×4 k-mesh, bands at 37 k-points) on 16 vCPUs (Intel Xeon), summing to 3.5 min.", "r²SCAN+U+SOC single point with band energies, 2 runs (20 atoms, 3×3×3 k-mesh): 11 min (bands at 11 k-points) and 40 min (with a search for the band edges over many further k-points) on 16 vCPUs (Intel Xeon).", "Together these used 20 vCPU-hours."]}}